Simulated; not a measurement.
{"property": "how strain changes a hop's barrier", "host": "zinc-blende CdTe", "formula": "CdTe", "defect": "an interstitial B", "symbol": "B_i", "method": "Plane-wave PAW DFT, in a supercell of 256 sites with one k-point away from Γ, Gaussian smearing of 0.01 eV and no symmetry, at 0 K and without vibrations, dispersion or spin–orbit coupling. The starts are the lowest form and the highest saddle of the lowest path for long-range travel that a search with elastic bands had found in r²SCAN, without strain and with an older build. r²SCAN relaxed the atoms to 0.005 eV/Å without strain, and to 0.01 at each strain of the series. The saddle, to twice those forces, came from a minimum-mode search that tested its curvature and order once but not its ends, and was mostly followed by relaxations across that mode and our own Newton steps along it. HSE06, PBEsol and DD-r²SCAN each moved the atoms again, without strain. Each method has its own lattice and elastic constants, and its cutoff's middle is 450 eV in r²SCAN, 390 eV in HSE06, 390 eV in PBEsol and 450 eV in DD-r²SCAN. DD-r²SCAN is a dielectric-dependent global hybrid on r²SCAN, whose 13.3% of exact exchange is the inverse of r²SCAN's optical permittivity. Each relaxed cell was searched for lower electronic states. A strained one starts from the unstrained structure and magnetic order, so another form may come lower under strain. Dipoles come from the stress less the perfect supercell's, averaged over the defect's own symmetry. Charged formation energies have Kumagai and Oba's correction, with r²SCAN's static permittivity and its slope in the strain. Their dipoles take the band edge's own slope, in place of the program's estimated offset. A barrier is a plain difference of energies.", "known_error": "This kind missed its check against measurements. The main methods missed five measured migration volumes, all small, by 93% of their mean size on average. Only one was in a host with a gap, germanium, where r²SCAN has the right sign but over twice the size. No saddle's anisotropy was checked. A migration volume can depend on the supercell's size, mostly in oxides and Ge. In r²SCAN a larger supercell changed 13 of 77 migration volumes by over 10% and 0.5 Å³, with a median of 19% among those. Ten of them were among the 32 in oxides, and two among the five in Ge.", "definitions": "Strain and stress are positive in tension. The conventional cell's a lies along x and its b in the plane of x and y, and tensors are listed as xx, yy, zz, yz, xz and xy. The elastic dipole is minus the formation energy's slope in the strain, with the atoms' chemical potentials fixed. The relaxation volume is that energy's slope in the pressure, where 1 Å³ is 6.24 meV/GPa. It's the crystal's change of volume at a fixed number of sites. An atom's listed neighbours are only its nearest, and may leave out bonds that are over about a tenth longer. A charged defect's values depend on where its electrons go, and have the Fermi level tied to the valence band's top unless they name the conduction band. Where a strain splits either edge, dipoles and slopes take its mean. The barrier is the saddle's energy over the lowest form's, which needn't lie beside it, and leaves out the defect's formation. The migration dipole is the saddle's less the mean over the lowest form's orientations, and a positive migration volume means that pressure raises the barrier. Under biaxial strain the crystal is a film on the named plane with a free face, and under uniaxial stress a bar along the named direction with free sides, both by linear elasticity. Slopes are for the printed orientation under each equivalent plane or direction. The series takes at each sign the one that lowers the energy most, as if the defect could turn, and does so for the form and the saddle separately, so it gives the easiest copy of this hop, which needn't be enough for long-range travel. The barrier's slopes hold only while a strain splits the lowest form's orientations by less than kT.", "notes": ["This charge needn't be the stable one at a given Fermi level.", "PBEsol has no value for the saddle, since an atom moved 0.40 Å from r²SCAN's structure."], "host_crystal": {"space_group": "F-43m", "a_b_c_Å": {"r²SCAN": [6.557, 6.557, 6.557], "HSE06": [6.564, 6.564, 6.564], "PBEsol": [6.489, 6.489, 6.489], "DD-r²SCAN": [6.542, 6.542, 6.542]}, "volume_per_atom_Å3": {"r²SCAN": 35.25, "HSE06": 35.35, "PBEsol": 34.16, "DD-r²SCAN": 34.99}, "bulk_modulus_GPa": {"r²SCAN": 40, "HSE06": 40, "PBEsol": 41, "DD-r²SCAN": 42}, "elastic_constants_in_r²SCAN_GPa": {"C11": 52, "C12": 35, "C44": 20}, "band_gap_eV": {"r²SCAN": 1.17, "HSE06": 1.5, "PBEsol": 0.65, "DD-r²SCAN": 1.83}, "gap_under_pressure_meV_per_GPa": {"r²SCAN": 79.7, "HSE06": 86.0, "PBEsol": 70.5, "DD-r²SCAN": 83.7}}, "lowest_form": {"charge": 3, "net_spin_μB": 0, "structure_in_r²SCAN": {"point_group_within_0.04_Å": "3m", "in_words": "One B lies between the sites, with 3 Te at 2.19 Å. The host's other largest moves are Cd by 0.64 Å, Cd by 0.64 Å, Cd by 0.64 Å and Te by 0.50 Å.", "nearest_atoms_Å": ["B 0.00 0.00 0.00", "Te -0.94 -1.74 0.94", "Te 1.74 0.94 0.94", "Te -0.94 0.94 -1.74", "Cd -3.22 -4.08 3.22", "Cd 4.08 3.22 3.22", "Cd -3.22 3.22 -4.08"]}, "Bader_charges_and_volumes_in_r²SCAN": "B +0.04 e and 12.9 Å³; the perfect host's Cd +0.62 e and 24.9 Å³; the perfect host's Te -0.62 e and 45.6 Å³", "elastic_dipole_eV": {"r²SCAN": [15.7, 15.7, 15.7, 0.6, -0.6, -0.6], "HSE06": [16.4, 16.4, 16.4, 0.5, -0.5, -0.5], "PBEsol": [15.7, 15.7, 15.7, 0.5, -0.5, -0.5], "DD-r²SCAN": [16.2, 16.2, 16.2, 0.6, -0.6, -0.6]}, "relaxation_volume_Å3": {"r²SCAN": 62.2, "HSE06": 66.6, "PBEsol": 60.7, "DD-r²SCAN": 62.2}, "relaxation_volume_with_the_Fermi_level_at_the_conduction_band_Å3": {"r²SCAN": 100.5, "HSE06": 107.9, "PBEsol": 94.6, "DD-r²SCAN": 102.4}}, "saddle": {"charge": 3, "net_spin_μB": 0, "structure_in_r²SCAN": {"point_group_within_0.04_Å": "m", "in_words": "One B has 2 Te at 2.07 Å, and lies 1.18 Å from a site of Cd, which in the perfect crystal has 4 neighbours at a mean 2.84 Å. One Cd lies between the sites, with 4 Te at 2.78 to 2.95 Å. The host's other largest moves are Cd by 0.45 Å, Cd by 0.45 Å, Te by 0.30 Å and Te by 0.30 Å.", "nearest_atoms_Å": ["Cd -0.08 0.08 2.07", "B 0.08 -0.08 -2.07", "Te -1.47 -1.40 -2.47", "Te 1.40 1.47 -2.47", "Te -1.79 1.79 0.70", "Te 1.55 -1.55 0.48", "Te 1.56 1.68 3.94", "Te -1.68 -1.56 3.94", "Cd 3.44 3.57 -0.59", "Cd -3.57 -3.44 -0.59"]}, "Bader_charges_and_volumes_in_r²SCAN": "B -0.01 e and 17.0 Å³; Cd +0.63 e and 22.2 Å³", "elastic_dipole_eV": {"r²SCAN": [10.8, 10.8, 10.4, 0.9, -0.9, -2.5], "HSE06": [11.4, 11.4, 10.7, 1.2, -1.2, -2.3], "DD-r²SCAN": [11.2, 11.2, 10.6, 1.0, -1.0, -2.6]}, "relaxation_volume_Å3": {"r²SCAN": 42.2, "HSE06": 45.2, "DD-r²SCAN": 42.0}, "relaxation_volume_with_the_Fermi_level_at_the_conduction_band_Å3": {"r²SCAN": 80.5, "HSE06": 86.6, "DD-r²SCAN": 82.3}}, "hop": {"largest_moves_between_its_ends": "Cd by (-0.1, -0.1, 2.2) Å and B by (0.5, -0.4, 1.3) Å", "barrier_eV": {"r²SCAN": 1.05, "HSE06": 1.28, "DD-r²SCAN": 1.13}, "migration_dipole_eV": {"r²SCAN": [-4.9, -4.9, -5.3, 0.9, -0.9, -2.5], "HSE06": [-5.0, -5.0, -5.7, 1.2, -1.2, -2.3], "DD-r²SCAN": [-5.1, -5.1, -5.6, 1.0, -1.0, -2.6]}, "migration_volume_Å3": {"r²SCAN": -20.0, "HSE06": -21.4, "DD-r²SCAN": -20.1}, "slopes_of_the_barrier": {"meV_per_%_of_biaxial_strain": {"(0 0 1)": {"r²SCAN": 27, "HSE06": 26, "DD-r²SCAN": 26}, "(0 1 0), (1 0 0)": {"r²SCAN": 36, "HSE06": 42, "DD-r²SCAN": 39}}, "meV_per_%_of_strain_under_uniaxial_stress": {"[1 1 0]": {"r²SCAN": 38, "HSE06": 37, "DD-r²SCAN": 39}, "[1 -1 0]": {"r²SCAN": -11, "HSE06": -11, "DD-r²SCAN": -13}, "[1 0 -1], [0 1 1]": {"r²SCAN": 9, "HSE06": 9, "DD-r²SCAN": 9}, "[0 1 -1], [1 0 1]": {"r²SCAN": 27, "HSE06": 33, "DD-r²SCAN": 30}}}, "classical_rates_with_an_assumed_prefactor_of_1e13_per_s": {"at_400_°C": {"log10_of_hops_per_s": {"r²SCAN": 5.1, "HSE06": 3.4, "DD-r²SCAN": 4.5}, "factor_at_1_GPa_of_pressure": {"r²SCAN": 8.6, "HSE06": 9.9, "DD-r²SCAN": 8.7}, "range_of_the_methods_in_decades": 1.7}}}, "agreement_of_the_methods": "Each of the defect's volumes and slopes has 3 to 4 methods. Of the 11 that aren't close to zero, they agree on every sign, and their range is a median 7% of the largest size.", "series_in_r²SCAN": {"hydrostatic_pressure": {"volume_change_%": [-1.5, 0.0, 1.5], "pressure_GPa": [0.63, 0.0, -0.58], "lowest_form": {"mean_distance_from_B_to_its_3_nearest_Te_Å": [2.194, 2.193, 2.193]}, "saddle": {"mean_distance_from_B_to_its_2_nearest_Te_Å": [2.067, 2.072, 2.079]}, "barrier_eV": [0.974, 1.049, 1.125]}, "biaxial_strain_on_(0 0 1)_unless_another_is_named": {"strain_%": [-2.0, -1.0, 0.0, 1.0, 2.0], "stress_GPa": [-0.84, -0.41, 0.0, 0.38, 0.74], "volume_change_per_unit_strain": 0.65, "lowest_form": {"mean_distance_from_B_to_its_3_nearest_Te_Å": [2.194, 2.194, 2.193, 2.193, 2.193]}, "saddle": {"plane": ["(0 1 0)", "(0 1 0)", null, "(0 0 1)", "(0 0 1)"], "mean_distance_from_B_to_its_2_nearest_Te_Å": [2.066, 2.068, 2.072, 2.073, 2.074]}, "barrier_eV": [0.983, 1.014, 1.049, 1.075, 1.1]}, "uniaxial_stress_along_[1 1 0]_unless_another_is_named": {"strain_%": [-1.0, 0.0, 1.0], "stress_GPa": [-0.4, 0.0, 0.39], "volume_change_per_unit_strain": 0.33, "lowest_form": {"direction": ["[1 1 0]", null, "[1 -1 0]"], "mean_distance_from_B_to_its_3_nearest_Te_Å": [2.193, 2.193, 2.194]}, "saddle": {"direction": ["[1 1 0]", null, "[1 -1 0]"], "mean_distance_from_B_to_its_2_nearest_Te_Å": [2.072, 2.072, 2.073]}, "barrier_eV": [1.016, 1.049, 1.044]}}, "run_times": ["r²SCAN relaxation and search for lower states of the perfect supercell, in the DFT code (256 atoms): 874 s on 32 vCPUs (Intel Xeon).", "r²SCAN relaxation and search for lower states, in the DFT code (257 atoms): 804 s on 32 vCPUs (Intel Xeon 6975P-C).", "r²SCAN relaxations and searches for lower states under strain of the perfect supercell, in the DFT code, 5 runs (256 atoms): 649 to 2,309 s each on 32 vCPUs (AMD EPYC, AMD EPYC 9755).", "r²SCAN relaxations and searches for lower states under strain, in the DFT code (257 atoms): 5,963 s on 32 vCPUs (Intel Xeon 6975P-C).", "r²SCAN saddle search and search for lower states, in the DFT code (257 atoms): 6,777 s on 32 vCPUs (Intel Xeon Platinum 8259CL).", "r²SCAN saddle searches and searches for lower states under strain, in the DFT code (257 atoms): 7,641 s on 32 vCPUs (AMD EPYC 9755).", "HSE06 relaxation and search for lower states of the perfect supercell, in the DFT code (256 atoms): 171 s on one H100.", "HSE06 relaxation and search for lower states, in the DFT code (257 atoms): 185 s on one H100.", "HSE06 saddle search and search for lower states, in the DFT code (257 atoms): 203 s on one H100.", "PBEsol relaxation and search for lower states of the perfect supercell, in the DFT code (256 atoms): 576 s on 32 vCPUs (AMD EPYC 9755).", "PBEsol relaxation and search for lower states, in the DFT code (257 atoms): 505 s on 32 vCPUs (Intel Xeon 6975P-C).", "PBEsol saddle search and search for lower states, in the DFT code (257 atoms): 4,198 s on 32 vCPUs (AMD EPYC 9755).", "DD-r²SCAN relaxation and search for lower states of the perfect supercell, in the DFT code (256 atoms): 246 s on one H100.", "DD-r²SCAN relaxation and search for lower states, in the DFT code (257 atoms): 266 s on one H100.", "DD-r²SCAN saddle search and search for lower states, in the DFT code (257 atoms): 307 s on one H100."]}